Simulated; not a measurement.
{"formula": "YRh2", "space_group": "Fd-3m", "property": "relaxed structure and ground state", "method": {"name": "LAK", "program": "VASP 6.6.1", "in_general": "The crystal is relaxed with density functional theory in VASP, a plane-wave PAW code, using LAK, a meta-GGA functional, with spin. DFT starts from a learned potential's guess (PET-MAD or PET-OMat) where that lies near the starting structure, and from the starting structure too where the guess goes far. A few collinear magnetic orders are tried wherever a moment survives, and the relaxation keeps the starting symmetry unless such an order lowers it. All this is at 0 K, for perfectly ordered crystals, without zero-point energy, spin–orbit coupling, a Hubbard U or long-range dispersion forces. VASP gives the energies, forces and stresses, and our own optimiser moves the atoms and the cell, with the stress corrected for the finite cutoff."}, "values": {"volume_Å3_per_atom": 18.46, "density_g_per_cm3": 8.84, "formation_energy_eV_per_atom": -0.72, "band_gap_eV": 0.0, "magnetic_order": "none"}, "structure": {"origin_choice": 2, "cell": {"a": 7.624}, "sites": [["Y", "8a", 0.125, 0.125, 0.125], ["Rh", "16d", 0.5, 0.5, 0.5]], "relaxed_in": "LAK", "starting_structure": "a measured one from the Crystallography Open Database", "before_relaxation": {"space_group": "Fd-3m", "origin_choice": 2, "cell": {"a": 7.488}, "sites": [["Y", "8a", 0.125, 0.125, 0.125], ["Rh", "16d", 0.5, 0.5, 0.5]]}}, "measured": ["Measured at an unlisted temperature: a = 7.488 Å (Transactions of the American Society for Metals 53, 479, 1961; COD 1537870). The relaxed volume is 5.5% larger."], "notes_on_the_results": {"notes": ["Relaxed YRh₂: space group Fd-3m, 6 atoms in the primitive cell, 18.46 Å³ per atom, 8.84 g/cm³", "Neighbours: Y has 12 Rh at 3.16 Å and 4 Y at 3.30 Å. Rh has 6 Rh at 2.70 Å and 6 Y at 3.16 Å [icosahedron].", "Formation energy: −0.720 eV per atom, from hcp Y (space group P6_3/mmc, ferromagnetic in LAK, unlike the real metal) and fcc Rh (space group Fm-3m).", "Magnetism: no moments. No lower state came from starting with parallel spins.", "Band gap (LAK): none, so it is a metal. The density of states at the Fermi level, averaged over about 0.1 eV, is 0.53 per eV per atom."]}, "run_times": {"this_calculation": ["VASP, LAK single point, 4 runs (6 atoms): from 54 s (6×6×6 k-mesh, light settings) to 1.7 min (432 k-points) on 4 vCPUs (AMD EPYC), summing to 5.6 min.", "The learned potential PET-OMat, finite-difference Hessian to precondition DFT's relaxation (6 atoms): 11 s on 4 vCPUs (AMD EPYC).", "VASP, LAK relaxation (6 atoms, 6×6×6 k-mesh, 4 steps): 4.9 min on 4 vCPUs (AMD EPYC).", "VASP, LAK single point with band energies (6 atoms, 432 k-points, bands at 45 k-points): 3.2 min on 4 vCPUs (AMD EPYC).", "Together these used 56 vCPU-minutes."]}}